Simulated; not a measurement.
{"material": "CaPd5", "structure_type": "space group P6/mmm", "space_group": "P6/mmm (191)", "method": "Plane-wave PAW DFT, on a perfect, fully ordered crystal. r²SCAN, PBEsol and RPBE each relaxed it at 0 K within its space group, and searched its primitive cell for a lower electronic or magnetic state. Each keeps its own lattice. The main method is r²SCAN, whose lattice and moments any further method takes, with no such search. Spin–orbit coupling is left out unless it's named. Each film or square line is a flawless single crystal at 295 K, with the bulk's bands, and with walls that are assumed to scatter every electron diffusely. Grain boundaries, liners, surface states and confinement are left out, so the narrowest widths only show that model's limit. It's solved in the relaxation-time approximation, in which each state takes the transport time of the nearest patch of the Fermi surface in the bulk's full Boltzmann solution for scattering by phonons. A mean is over 192 evenly spread orientations, as for long grains in series.", "lab_check": "This model passed its lab check on elemental metals' films. With diffuse faces the main method differed from 16 measured rises in resistivity of thin single-crystal films, of 6 elemental metals and nearly all from one laboratory, by 39% on average (12 too low), where our limit for passing is 50%, and gave about half of the one magnet's. It differed from 12 less certain values by a factor of 1.5 on average. An earlier study of this model missed a stricter limit on more films. Lines are unchecked. No compound has a firm check.", "conventional_cell_by_method": {"r²SCAN": {"a_A": 5.2953, "c_A": 4.4236}, "PBEsol": {"a_A": 5.2565, "c_A": 4.3861}, "RPBE": {"a_A": 5.402, "c_A": 4.5106}}, "primitive_cell_in_r²SCAN": {"vectors_A": [[5.2953, 0.0, 0.0], [-2.6477, 4.5859, 0.0], [0.0, 0.0, 4.4236]], "fractional_sites": [["Ca", 0.0, 0.0, 0.0], ["Pd", 0.3333, 0.6667, 0.0], ["Pd", 0.6667, 0.3333, 0.0], ["Pd", 0.5, 0.0, 0.5], ["Pd", 0.0, 0.5, 0.5], ["Pd", 0.5, 0.5, 0.5]]}, "largest_difference_from_a_fuller_solution_on_the_Cartesian_axes_at_5_to_20_nm_percent": {"r²SCAN": 0.4, "PBEsol": 0.5, "RPBE": 0.5, "r²SCAN with spin–orbit coupling": 0.6}, "widths_nm": [2, 3, 4, 5, 7, 10, 15, 20, 30, 50], "mean_resistivity_uohm_cm": {"r²SCAN": {"bulk": 19.9, "film": [46.3, 38.1, 33.8, 31.1, 28.0, 25.5, 23.6, 22.6, 21.7, 21.0], "line": [73.9, 56.2, 47.2, 41.7, 35.5, 30.7, 27.0, 25.2, 23.4, 22.0]}, "PBEsol": {"bulk": 17.5, "film": [42.1, 34.5, 30.5, 28.0, 25.0, 22.7, 20.9, 20.0, 19.1, 18.4], "line": [68.6, 51.7, 43.2, 38.0, 32.1, 27.6, 24.1, 22.4, 20.7, 19.4]}, "RPBE": {"bulk": 21.5, "film": [48.8, 40.3, 35.8, 33.0, 29.7, 27.2, 25.2, 24.2, 23.2, 22.5], "line": [77.4, 58.9, 49.6, 44.0, 37.5, 32.5, 28.7, 26.8, 25.0, 23.5]}, "r²SCAN with spin–orbit coupling": {"bulk": 21.5, "film": [48.6, 40.2, 35.8, 33.0, 29.7, 27.2, 25.2, 24.3, 23.3, 22.6], "line": [76.8, 58.6, 49.4, 43.8, 37.4, 32.5, 28.7, 26.9, 25.0, 23.6]}}, "least_and_most_of_the_orientations_tried_in_r²SCAN_uohm_cm": {"film": {"5 nm": [21.0, 35.9], "10 nm": [18.7, 28.8], "20 nm": [17.4, 25.2]}, "line": {"5 nm": [25.1, 46.8], "10 nm": [20.8, 33.5], "20 nm": [18.5, 27.4]}}, "by_top_face_in_r²SCAN_uohm_cm": {"(0001), with the current along [11-20]": {"film": {"5 nm": 27.2, "10 nm": 24.7, "20 nm": 23.3}, "line": {"5 nm": 43.0, "10 nm": 32.4, "20 nm": 26.9}}, "(0001), with the current at right angles to [11-20]": {"film": {"5 nm": 27.2, "10 nm": 24.7, "20 nm": 23.3}, "line": {"5 nm": 41.9, "10 nm": 31.7, "20 nm": 26.6}}, "(10-10), with the current along [0001]": {"film": {"5 nm": 21.0, "10 nm": 18.7, "20 nm": 17.4}, "line": {"5 nm": 25.1, "10 nm": 20.8, "20 nm": 18.5}}, "(10-10), with the current at right angles to [0001]": {"film": {"5 nm": 35.3, "10 nm": 28.8, "20 nm": 25.2}, "line": {"5 nm": 43.0, "10 nm": 32.4, "20 nm": 26.9}}, "(11-20), with the current along [0001]": {"film": {"5 nm": 21.0, "10 nm": 18.7, "20 nm": 17.4}, "line": {"5 nm": 25.1, "10 nm": 20.8, "20 nm": 18.5}}, "(11-20), with the current at right angles to [0001]": {"film": {"5 nm": 34.8, "10 nm": 28.3, "20 nm": 25.0}, "line": {"5 nm": 41.9, "10 nm": 31.7, "20 nm": 26.6}}, "(10-11), with the current along [-12-10]": {"film": {"5 nm": 34.8, "10 nm": 28.1, "20 nm": 24.8}, "line": {"5 nm": 44.0, "10 nm": 33.2, "20 nm": 27.4}}, "(10-11), with the current at right angles to [-12-10]": {"film": {"5 nm": 33.6, "10 nm": 26.2, "20 nm": 22.5}, "line": {"5 nm": 41.7, "10 nm": 30.2, "20 nm": 24.5}}}, "mean_resistivity_of_a_10_nm_line": {"range_across_methods_as_percent_of_their_mean": 16.0, "over_copper's_in_the_same_functional": {"r²SCAN": 3.78, "PBEsol": 3.44, "RPBE": 3.75, "r²SCAN with spin–orbit coupling": 4.0}}, "mean_resistivity_of_a_5_nm_line": {"range_across_methods_as_percent_of_their_mean": 14.0, "over_copper's_in_the_same_functional": {"r²SCAN": 2.88, "PBEsol": 2.65, "RPBE": 2.85, "r²SCAN with spin–orbit coupling": 3.02}}, "run_times": ["r²SCAN relaxation of the crystal, with a search for lower electronic states, in the DFT code (6 atoms): 61 s on 32 vCPUs (AMD EPYC 9755).", "PBEsol relaxation of the crystal, with a search for lower electronic states, in the DFT code (6 atoms): 37 s on 32 vCPUs (Intel Xeon).", "RPBE relaxation of the crystal, with a search for lower electronic states, in the DFT code (6 atoms): 41 s on 32 vCPUs (AMD EPYC 9755).", "r²SCAN phonons and phonon-limited resistivity, in the DFT code (6 atoms): 91 s on one H100.", "PBEsol phonons and phonon-limited resistivity, in the DFT code (6 atoms): 399 s on 32 vCPUs (AMD EPYC).", "RPBE phonons and phonon-limited resistivity, in the DFT code (6 atoms): 494 s on 32 vCPUs (AMD EPYC).", "r²SCAN with spin–orbit coupling phonons and phonon-limited resistivity, in the DFT code (6 atoms): 2,560 s on 32 vCPUs (AMD EPYC)."]}